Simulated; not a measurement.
{"formula": "Y2O3", "space_group": "C2/m", "property": "band gap's change with temperature", "method": {"name": "the non-adiabatic theory of Allen, Heine and Cardona, with r²SCAN's electrons and harmonic phonons from displaced atoms in a supercell", "program": "VASP 6.6.1, with our DFT code for the Born charges and the electronic permittivity; UPET 0.3.1 for the learned potentials; phonopy 4.13.0 to test the phonons; and our own scripts for the force constants, the longest polar waves and Fröhlich's estimate", "known_error": "In our tests on tetrahedral group IV, III–V and II–VI semiconductors, 12 slopes near 300 K were typically 12% off measurement, mostly too gentle, and 15 zero-point shifts 40% off (most against the values in Miglio et al., arXiv:2011.12765), mostly too large in size, but other crystals may err far more: in LiH the method missed nearly all of the gap's measured fall from 0 to 300 K."}, "notes": ["Each shift, and each change of the cell, is from the static crystal, whose atoms are at rest. A band edge's shift is positive upward in energy. The edges' wave vectors are the ground state's, and a real or warm crystal may order its valleys otherwise. Excitons, spin–orbit coupling and the phonons' anharmonicity are left out.", "The phonons were calculated in one supercell, of 90 atoms and with one wave vector for its electrons, and interpolated to a mesh of 22×22×10, with a correction for longer polar waves.", "A broadening of the levels by 20 meV leaves the polar phonons' part of the slope unsure by about 20%, and usually too steep.", "Fröhlich's binding, αħω, is what the field of the polar phonons alone would give a carrier at its band edge, and is only for comparison. Its mass is the square of the mean of √m over directions and over the edge's bands, a polar phonon's energy from the edge.", "A band edge's k is in the reciprocal vectors of the cell that is given.", "The remaining notes are on the crystal's structure and ground state.", "A real form can lie above another if it is made at high pressure or temperature. DFT can also misrank two forms, as r²SCAN puts rutile above anatase, and hcp Co above bcc.", "The gap in r²SCAN is typically 20 to 30% too narrow, by our tests."], "caution": "Some of these results are doubtful; see the notes after them.", "structure": {"cell": {"a": 13.947, "b": 3.489, "c": 8.613, "beta": 100.2}, "sites": [["Y", "4i", 0.1353, 0, 0.4875], ["Y", "4i", 0.1906, 0, 0.137], ["Y", "4i", 0.4671, 0, 0.1866], ["O", "2a", 0, 0, 0], ["O", "4i", 0.0291, 0, 0.6569], ["O", "4i", 0.2934, 0, 0.3767], ["O", "4i", 0.3254, 0, 0.0302], ["O", "4i", 0.3724, 0, 0.7177]], "relaxed_in": "r²SCAN", "starting_structure": "a calculated one from the Materials Project"}, "values": {"slope_at_300_K_meV_per_K": null, "zero_point_shift_meV": null, "shift_at_300_K_meV": null, "change_from_0_to_300_K_meV": null, "band_gap_at_300_K_in_r²SCAN_eV": null, "by_vibrations_at_a_fixed_lattice": {"slope_at_300_K_meV_per_K": -0.69, "zero_point_shift_meV": -530, "shift_at_300_K_meV": -630}, "valence_edge_at_a_fixed_lattice": {"at": "Γ", "slope_at_300_K_meV_per_K": 0.36, "zero_point_shift_meV": 283, "shift_at_300_K_meV": 335}, "conduction_edge_at_a_fixed_lattice": {"at": "the zone-boundary point k = (1, 0, 0)", "slope_at_300_K_meV_per_K": -0.33, "zero_point_shift_meV": -248, "shift_at_300_K_meV": -295}, "frohlich_coupling": {"hole": 4.9, "electron": 3.2}, "frohlich_binding_meV": {"hole": 317, "electron": 210}, "frohlich_mass_m_e": {"hole": 2.8, "electron": 1.2}, "mean_electronic_permittivity": 4.0, "mean_static_permittivity": 20.3, "mean_polar_phonon_meV": 65, "mean_phonon_meV": 39, "rms_displacement_along_one_axis_pm": {"O": {"0 K": 5.7, "300 K": 8.2}, "Y": {"0 K": 3.5, "300 K": 6.8}}}, "measured": ["Measured on Y2O3 (Ia-3): electronic permittivity 3.72 (square of refractive index).", "Measured on Y2O3 (Ia-3): electronic permittivity 3.7 (from n squared).", "Measured on Y2O3 (Ia-3): electronic permittivity 3.64.", "Measured on Y2O3 (Ia-3): static permittivity 15 (gate dielectric).", "Measured on Y2O3 (cubic, Ia-3): static permittivity 15."], "ground_state": {"method": "r²SCAN", "program": "our DFT code", "energy_above_hull_meV_per_atom": 34, "band_gap_eV": 4.59, "magnetic_order": "none"}, "notes_on_the_results": {"notes": ["The crystal distorts, or has imaginary modes at rest or under a slight strain, in the learned potential PET-OMAD, which relaxes the structure in place of DFT.", "The thermal expansion is left out, since in the learned potential PET-MAD, which relaxes the structure in place of DFT, the crystal's phonons, averaged over its pulls and pushes, have an imaginary mode of 48i cm⁻¹.", "It may be unstable, or turn so under a slight strain, but a potential can also invent such a mode.", "Without the expansion there are no totals, and the values at a fixed lattice aren't those of a real crystal.", "Halving that mesh moves the shifts at 0 and 300 K by 13 and 17 meV, and the slope by 0.04 meV/K.", "In VASP's runs for the vibrations, the gap between the wave vectors of the ground state's edges is 4.59 eV before any shift.", "The remaining notes are on the crystal's structure and ground state.", "The crystal lies 34 meV per atom above another structure of this formula, a measured one (COD 1513300) in space group Ia-3."]}, "run_times": {"this_property": ["Our DFT code, r²SCAN single point (15 atoms, 60 k-points): 8 s on 4 vCPUs (AMD EPYC).", "Our DFT code, r²SCAN DFPT permittivity and Born charges with their ground state (15 atoms, 60 k-points, further k-points of its own for the field's response): 17 s on 4 vCPUs (AMD EPYC).", "The learned potential PET-OMAD, relaxation, and quasi-harmonic phonons in supercells (15-atom unit cell): 2.6 min on 4 vCPUs (Intel Xeon).", "The learned potential PET-MAD, relaxation, and quasi-harmonic phonons in supercells (15-atom unit cell): 3.9 min on 4 vCPUs (Intel Xeon).", "Our DFT code, r²SCAN single point with band energies, 3 runs (15 atoms, 60 k-points): from 8 s (bands at 6 k-points) to 9 s (bands at 26 k-points) on 4 vCPUs (AMD EPYC), summing to 25 s."]}}